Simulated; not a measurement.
{"material": "amorphous Sn₄₄In₂₃Zn₂₂Ga₁₁ oxide", "family": "amorphous oxide semiconductors", "design": {"base": "Sn", "second": "Ga", "second_percent": 11, "third": "Zn", "third_percent": 22, "fourth": "In", "fourth_percent": 23}, "nominal_atomic_percent": {"Ga": 4.21, "In": 8.81, "O": 61.69, "Sn": 16.86, "Zn": 8.43}, "method": "One cell of this glass, which learned potentials quenched from the melt and DFT then relaxed. One cell's values scatter about the glass's. Springs kept the hot anions from pairing. So fast a quench leaves more disorder than a real glass has, and the composition may really crystallise or unmix. VASP then calculated the cells in r²SCAN+rVV10 at one k-point, without spin. A cell counts as relaxed if no force is over 0.15 eV/Å. A learned potential proposes how the ions follow a strain or a field, and directions in which it slides are pinned. That can leave one cell's modulus a fifth too high. The moduli are Voigt's averages, an upper bound. Neighbours are counted within 1.32 times the cation's usual distance to its three nearest anions, and their means are over the cations. The mean bond length averages each kind of bond's median. The formation energy is from the elements' crystals and molecules, whose runs had their own cutoff and k-meshes, with no correction. The electrons' responses are plain r²SCAN's. The spectrum is of independent electrons on a finer mesh, with the empty bands raised by HSE06's shift. Tauc's line is fitted where α is 30,000 to 200,000 per cm, and no gap is given where it ends well below the cells' lowest transitions. The index is at 633 nm, from ε∞ in a finite field, with that spectrum's dispersion.", "check_against_measurements": {"summary": "Against measurements on dense films and bulk glasses of oxides and oxynitrides, this method's mean error, and its root-mean-square error in a change, were: density 1% low and 5% (45 cases); Young's modulus 18% low and 21% (29 cases); index 1% high and 3% (34 cases); dielectric constant κ 3% low and 37% (76 cases); Tauc gap 13% low and 23% (31 cases, and 1 with no value). Over amorphous materials of all sorts, they were 1% high and 2% for 50 bond lengths, and 1% high and 13% for 53 coordination numbers. No formation energy or thermal conductivity was compared.", "properties": {"density": {"bar": "met", "least_change_taken_as_resolved": "12%"}, "Young's modulus": {"bar": "missed, with an error in a change of 21% (23% among films), against a bar of 11% and 64% for predicting no change", "least_change_taken_as_resolved": "26%"}, "refractive index": {"bar": "missed, with an error in a change of 4.1% among films, against a bar of 3.5% and 19% for predicting no change", "least_change_taken_as_resolved": "7%"}, "dielectric constant κ": {"bar": "missed, with an error in a change of 37% (45% among films), against a bar of 15% and 90% for predicting no change", "least_change_taken_as_resolved": "57%"}, "mean bond length": {"bar": "missed, with an error in a change of 2.7% among films, against a bar of 2% and 22% for predicting no change", "least_change_taken_as_resolved": "4%"}, "mean coordination number": {"bar": "missed, with an error in a change of 13% (15% among films), against a bar of 10% and 69% for predicting no change", "least_change_taken_as_resolved": "17%"}}}, "atoms_in_the_cell": {"Ga": 4, "In": 10, "O": 63, "Sn": 17, "Zn": 8}, "density_g_per_cm3": 6.702, "youngs_modulus_gpa": 144.694, "mean_coordination": 5.59, "mean_bond_length_angstrom": 2.081, "formation_energy_ev_per_atom": -1.767, "bulk_modulus_gpa": 142.615, "shear_modulus_gpa": 54.359, "failures": [], "structure_from_the_learned_potential": {"cubic_cell_side_angstrom": 10.782, "positions_angstrom": {"Ga": [[3.956, 2.766, 10.364], [5.856, 7.623, 3.682], [1.99, 10.41, 6.407], [1.595, 1.755, 1.291]], "In": [[9.923, 7.795, 5.475], [7.224, 0.093, 9.46], [6.19, 2.425, 2.362], [1.86, 6.271, 4.417], [6.728, 9.55, 6.401], [1.414, 7.755, 7.824], [6.807, 7.878, 0.85], [9.622, 2.006, 2.466], [4.208, 5.163, 1.612], [10.244, 7.118, 2.325]], "O": [[8.377, 9.191, 5.124], [0.943, 10.591, 0.93], [5.62, 10.321, 8.163], [5.311, 0.565, 2.951], [6.955, 8.831, 2.784], [6.288, 7.665, 7.12], [5.137, 3.156, 6.16], [8.547, 8.192, 10.44], [0.415, 6.247, 8.773], [8.278, 6.448, 1.775], [2.734, 3.391, 1.099], [3.408, 9.647, 2.357], [9.695, 9.433, 2.306], [3.547, 7.134, 7.922], [5.263, 4.327, 10.428], [3.789, 5.827, 5.111], [6.88, 0.898, 6.049], [6.57, 6.111, 4.539], [0.683, 7.955, 3.824], [5.042, 8.791, 4.89], [3.726, 1.738, 8.587], [8.154, 9.35, 8.086], [3.012, 1.035, 0.264], [3.208, 6.348, 10.731], [2.077, 10.068, 4.598], [9.25, 1.219, 7.765], [8.974, 6.666, 7.154], [0.153, 3.548, 8.468], [2.596, 9.623, 8.012], [9.495, 6.237, 4.146], [5.832, 5.102, 7.904], [8.244, 3.905, 7.321], [7.834, 1.03, 2.197], [0.317, 9.366, 9.273], [0.359, 9.181, 6.584], [6.521, 2.018, 8.673], [4.87, 3.906, 3.135], [5.857, 7.317, 9.728], [5.158, 7.062, 2.011], [9.278, 1.027, 4.45], [5.354, 1.794, 0.511], [2.268, 3.68, 6.25], [10.758, 5.413, 0.878], [3.988, 0.193, 6.159], [2.476, 6.255, 2.385], [9.113, 0.332, 10.35], [7.122, 4.21, 1.808], [0.806, 1.558, 3.031], [1.729, 4.187, 3.834], [6.251, 9.885, 0.259], [9.535, 4.035, 2.585], [8.466, 3.118, 10.297], [0.685, 7.968, 0.82], [10.27, 3.401, 5.7], [2.989, 4.093, 9.158], [7.523, 3.476, 4.709], [0.71, 6.338, 6.19], [8.052, 5.571, 9.709], [3.573, 9.267, 10.529], [3.114, 1.902, 4.282], [1.223, 1.296, 6.543], [1.122, 1.304, 9.197], [10.757, 2.45, 0.646]], "Sn": [[7.012, 3.915, 9.053], [3.938, 10.631, 4.194], [7.988, 5.069, 3.524], [5.201, 1.401, 7.217], [3.791, 3.765, 4.814], [7.698, 7.368, 8.62], [2.02, 10.4, 9.853], [8.839, 4.757, 0.698], [8.219, 10.253, 3.439], [8.577, 2.193, 6.014], [2.022, 2.728, 7.979], [1.159, 2.468, 4.858], [10.025, 2.01, 9.548], [10.083, 9.419, 0.253], [10.226, 5.04, 7.286], [4.626, 10.708, 1.043], [4.319, 5.707, 9.164]], "Zn": [[9.923, 10.147, 7.761], [3.117, 7.886, 1.344], [4.712, 7.04, 6.258], [4.586, 8.773, 8.834], [1.213, 6.33, 10.485], [1.317, 4.509, 1.949], [6.541, 4.616, 6.088], [1.185, 9.687, 2.863]]}}, "structure_relaxed_by_dft": {"cubic_cell_side_angstrom": 10.723, "positions_angstrom": {"Ga": [[3.962, 2.747, 10.337], [5.804, 7.521, 3.697], [1.986, 10.366, 6.398], [1.617, 1.736, 1.288]], "In": [[9.864, 7.766, 5.429], [7.18, 0.103, 9.437], [6.182, 2.424, 2.401], [1.831, 6.246, 4.395], [6.67, 9.491, 6.373], [1.386, 7.722, 7.798], [6.759, 7.786, 0.868], [9.573, 1.967, 2.416], [4.089, 5.164, 1.631], [10.259, 7.073, 2.29]], "O": [[8.313, 9.136, 5.098], [0.936, 10.548, 0.913], [5.582, 10.269, 8.137], [5.356, 0.545, 2.995], [6.898, 8.749, 2.789], [6.242, 7.611, 7.093], [5.13, 3.136, 6.105], [8.507, 8.131, 10.393], [0.33, 6.234, 8.721], [8.28, 6.42, 1.782], [2.719, 3.386, 1.113], [3.42, 9.607, 2.36], [9.647, 9.411, 2.295], [3.489, 7.086, 7.89], [5.257, 4.286, 10.371], [3.794, 5.821, 5.022], [6.839, 0.883, 5.992], [6.616, 6.053, 4.554], [0.667, 7.965, 3.813], [4.985, 8.716, 4.89], [3.727, 1.774, 8.551], [8.108, 9.307, 8.051], [3.04, 1.024, 0.275], [3.192, 6.334, 10.685], [2.052, 10.03, 4.59], [9.201, 1.228, 7.706], [8.897, 6.63, 7.074], [0.144, 3.547, 8.414], [2.612, 9.576, 7.987], [9.533, 6.153, 4.137], [5.764, 5.065, 7.846], [8.172, 3.897, 7.238], [7.795, 1.009, 2.145], [0.319, 9.328, 9.202], [0.359, 9.144, 6.541], [6.503, 2.0, 8.617], [4.847, 3.902, 3.1], [5.821, 7.258, 9.687], [5.151, 6.95, 2.037], [9.238, 0.998, 4.415], [5.378, 1.766, 0.531], [2.278, 3.687, 6.218], [10.694, 5.4, 0.808], [3.963, 0.197, 6.132], [2.351, 6.232, 2.364], [9.077, 0.34, 10.296], [7.147, 4.17, 1.796], [0.809, 1.459, 3.021], [1.718, 4.147, 3.811], [6.242, 9.79, 0.269], [9.586, 3.996, 2.561], [8.426, 3.1, 10.219], [0.738, 7.931, 0.769], [10.209, 3.4, 5.651], [2.932, 4.12, 9.143], [7.479, 3.387, 4.595], [0.729, 6.312, 6.169], [8.013, 5.545, 9.63], [3.553, 9.208, 10.491], [3.106, 1.886, 4.233], [1.219, 1.316, 6.527], [1.14, 1.312, 9.156], [0.006, 2.464, 0.637]], "Sn": [[6.959, 3.896, 8.991], [3.916, 10.562, 4.17], [8.018, 5.019, 3.503], [5.18, 1.398, 7.175], [3.778, 3.748, 4.774], [7.661, 7.334, 8.572], [2.024, 10.348, 9.809], [8.802, 4.738, 0.667], [8.127, 10.194, 3.415], [8.521, 2.174, 5.958], [2.022, 2.754, 7.949], [1.152, 2.447, 4.831], [9.982, 2.005, 9.483], [10.032, 9.361, 0.236], [10.156, 5.016, 7.213], [4.645, 10.631, 1.07], [4.307, 5.688, 9.132]], "Zn": [[9.863, 10.112, 7.692], [2.849, 7.919, 1.333], [4.638, 7.022, 6.246], [4.556, 8.724, 8.805], [1.261, 6.189, 10.359], [1.179, 4.418, 1.956], [6.512, 4.626, 6.027], [1.0, 9.804, 2.949]]}}, "run_times": ["melt and quench on the learned potential PET-MAD-S 1.6 (with VASP's single points, to correct its pressure), 6 runs (99 to 102 atoms): 3,080 to 4,448 s each on 16 vCPUs (AMD EPYC, Intel Xeon).", "r²SCAN+rVV10 relaxation in VASP, 6 runs (99 to 102 atoms): 1,280 to 5,099 s each on 16 vCPUs (AMD EPYC, Intel Xeon).", "r²SCAN response to a field in VASP, 4 runs (99 to 102 atoms): 1,435 to 2,826 s each on 16 vCPUs (AMD EPYC, Intel Xeon).", "r²SCAN+rVV10 force constants in VASP, 4 runs (99 to 102 atoms): 1,368 to 2,092 s each on 16 vCPUs (AMD EPYC).", "r²SCAN+rVV10 elastic constants in VASP, 6 runs (99 to 102 atoms): 2,278 to 4,629 s each on 16 vCPUs (AMD EPYC, Intel Xeon).", "HSE06 levels in VASP, 4 runs (99 to 102 atoms): 254 to 375 s each on 16 vCPUs (AMD EPYC, Intel Xeon).", "r²SCAN optical spectrum in VASP, 4 runs (99 to 102 atoms): 1,434 to 2,921 s each on 16 vCPUs (AMD EPYC)."]}